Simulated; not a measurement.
{"material": "HfO2 with Sc on 9.38% of the cation sites and P on 9.38% of the cation sites, stress-free", "series": ["Fluorite oxides with 3 Sc on cation sites and 3 P on cation sites, in a cell of 32 formula units, stress-free: the host changes", "HfO2 with 3 X on cation sites and 3 P on cation sites, in a cell of 32 formula units, stress-free: the element X changes", "HfO2 with n Sc on cation sites and n P on cation sites, in a cell of 32 formula units, stress-free: the number n changes"], "method": "Plane-wave PAW DFT in our DFT code, with static nuclei, in a neutral periodic cell of 32 formula units, Hf26Sc3P3O64. Structures were searched with the learned potential PET-MAD, which also proposed the steps, and relaxed on r²SCAN+rVV10's forces at the k-point (¼, ¼, ¼). Values in r²SCAN, PBEsol and LDA are each relaxed again in that functional, on its own lattice, and HSE06's are single points on the r²SCAN+rVV10 structures. Energies, gaps and charges are taken on four k-points that include Γ, after a search for lower electronic states, which also tries spin in the main method, and in the others if the gap is narrow. A gap is between the last filled and the first empty level there, a defect's included. The smooth cutoff is centred at 570 eV, or 510 eV in HSE06. The cell's edges are free and its angles held. The polar phase's long axis is a, its polar and spacer layers alternate along b, and its polar axis is c. Space groups are those of the pure oxides. The starting state was tested for a plateau by relaxing its atoms further, towards 0.001 eV/Å, and then its cell if they moved, and any fall of over 0.5 meV per formula unit was kept. The reversed states and any minimum on a route weren't tested so. The cations are in one fixed quasi-random arrangement. Coordinations are Hoppe's effective ones, with their weighted bond lengths. The dopants' and vacancies' sites aren't searched again in the reversed state, so it can differ in energy. Uniform reversal is a climbing elastic band on which the rows of anions along c are held in step, as is the ions' net shift along a and b. The atoms are otherwise free. A barrier is its top over the starting state. That top wasn't tested for a second unstable direction, so a lower way may lie beside it. The polarisation is half the charge that a reversal moves along c, by Berry phases. Those phases, and the images' and the reversed state's energies, are at (¼, ¼, ¼). The steepest slope is the field along c at which the band's own path would run downhill throughout. Nothing is relaxed in a field, so it only estimates the intrinsic coercive field. Real films switch by nuclei and moving walls, at lower fields. The free path holds no atoms, and its barrier depends on the cell's size. It was searched with PET-MAD, on which its way between the saddles rests. The other methods have only the saddle that is highest in the main one.", "known_errors": ["The checks against measurements give mean differences, for r²SCAN+rVV10 unless another method is named. Our marks were set beforehand. A value's is in brackets, and changes between compositions or stresses have to be within 50% of their size, with 80% going the right way.", "The polarisation by the tetragonal route, against spontaneous ones inferred from Y-doped HfO2 films: 12% off on 3 values (mark 20%). This met our marks.", "That polarisation, against √3 times the remanent one of (111) HfO2 films with Ce, Y or Zr: 2.1 times as large on 5 values (mark 20%); the changes are 46% off; 2 of 2 go the right way. This missed our marks. A remanent value counts only the part of a film that is polar and switches.", "The steepest slope of a uniform reversal's energy against its polarisation, on the route where it's least, against the coercive fields along c of (111) HfO2 films with Ce, Y or Zr: 7.7 times as large on 5 values (mark 50%). This missed our marks. Films switch by nuclei and moving walls.", "Barriers have no measured values. Other dopants weren't checked, nor the effects of vacancies or strain.", "VASP's r²SCAN+rVV10 differs by 4% on 22 barriers (of 74 meV per formula unit on average).", "In undoped crystals, on 24 barriers (of 106 meV per formula unit on average), the differences from the RPA are 5% for r²SCAN+rVV10, 7% for r²SCAN, 5% for PBEsol, 9% for LDA and 12% for HSE06.", "The free path is searched twice, the second time harder, and the lower sound one is kept. ", "Our DFT code warns that the Berry phases' mesh is coarse, but 2×2×4 k-points changed 15 polarisations by 0.3% at most.", "Another quasi-random arrangement of the dopants changed 48 uniform barriers by 11% on average, and 37 meV per formula unit at most."], "doubts": ["Some of these results are doubtful; see the notes after them."], "starting_state": {"r²SCAN+rVV10": {"a_b_c_A": [5.263, 5.003, 5.055], "volume_per_cation_site_A3": 33.28, "by_element": {"Sc": {"coordination": 6.1, "bond_A": 2.139, "bader_charge_e": 2.13}, "Hf": {"coordination": 6.3, "bond_A": 2.113, "bader_charge_e": 2.73}, "P": {"coordination": 4.0, "bond_A": 1.563, "bader_charge_e": 3.85}, "O": {"coordination": 2.8, "bond_A": 2.006, "bader_charge_e": -1.39}}, "mean_anion_shifts_from_fluorite_A": {"tetragonal_along_a": 0.374, "polar_along_c": 0.223, "antipolar_along_c": 0.33}}, "gap_eV": {"r²SCAN+rVV10": 4.36, "HSE06": 5.6}}, "uniform_reversal": {"by the tetragonal structure": {"motion": "The threefold oxygens go back through their fluorite sites, and the same layers end polar.", "no_band_to_a_reversed_state": "In r²SCAN+rVV10 the reversed state relaxed to a structure nearer to the tetragonal phase. It ended 0.39 Å rms from the pure tetragonal phase, with 2 atoms over 0.7 Å from its sites, and 17% of the way to the antipolar phase."}, "with the layers changing roles": {"motion": "The spacer layers turn polar as the polar ones turn into spacers. Halfway is the Pbcn structure, or the tetragonal one where the antipolar shift vanishes.", "no_band_to_a_reversed_state": "In r²SCAN+rVV10 the reversed state distorted past our own limits for counting it as that phase, or changed its variant. It ended 0.31 Å rms from the pure polar phase, with 4 atoms over 0.7 Å from its sites, and 25% of the way to the monoclinic phase."}, "across the cation planes": {"motion": "The threefold oxygens go on through a plane of cations, by the Pbcm structure. That moves charge the opposite way to the other two routes.", "polarisation_uC_per_cm2": {"r²SCAN+rVV10": 75.7, "r²SCAN": 77.0, "PBEsol": 75.5, "LDA": 75.9}, "steepest_slope_as_a_field_there_and_back_MV_per_cm": {"LDA": [32.6, 43.8]}, "no_field": "In r²SCAN+rVV10, r²SCAN and PBEsol the band takes another way, or is too irregular for one.", "r²SCAN+rVV10": {"anions'_mean_travel_against_the_cations_A": 0.755, "effective_charge_of_an_anion_over_that_travel_e": -2.08, "images": {"charge_switched_uC_per_cm2": [0.0, 4.9, 12.7, 22.2, 31.9, 47.4, 65.0, 82.5, 94.3, 110.2, 124.7, 133.4, 135.7, 140.5, 147.3, 151.5], "largest_force_left_eV_per_A": 2.74}}, "top": {"r²SCAN+rVV10": {"a_b_c_A": [5.221, 4.946, 5.041], "volume_per_cation_site_A3": 32.54, "by_element": {"Sc": {"coordination": 5.8, "bond_A": 2.142, "bader_charge_e": 2.14}, "Hf": {"coordination": 6.1, "bond_A": 2.108, "bader_charge_e": 2.71}, "P": {"coordination": 4.0, "bond_A": 1.556, "bader_charge_e": 3.85}, "O": {"coordination": 2.7, "bond_A": 1.998, "bader_charge_e": -1.38}}, "mean_anion_shifts_from_fluorite_A": {"tetragonal_along_a": 0.325, "polar_along_c": 0.642, "antipolar_along_c": 0.668}}, "gap_eV": {"r²SCAN+rVV10": 4.14, "HSE06": 5.36}}}}, "r²SCAN+rVV10_structure_at_the_top_across_the_cation_planes": {"cell_A": [[10.442, 0.0, 0.0], [0.0, 9.891, 0.0], [0.0, 0.0, 10.083]], "fractional_positions": {"Sc": "0.0157 0.0040 0.9567; 0.4913 0.2504 0.2093; 0.4978 0.5175 0.4906", "Hf": "0.0129 0.0020 0.4619; 0.9947 0.2231 0.2133; 0.9914 0.2371 0.7136; 0.0158 0.5198 0.9708; 0.9947 0.5183 0.4884; 0.9788 0.7550 0.2205; 0.9734 0.7337 0.7247; 0.2421 0.0180 0.2180; 0.2311 0.9930 0.7273; 0.2644 0.2405 0.9614; 0.2735 0.2224 0.4838; 0.2318 0.5158 0.7294; 0.2625 0.7283 0.9941; 0.2499 0.7296 0.4585; 0.5122 0.0236 0.9780; 0.5126 0.0067 0.4495; 0.4815 0.2419 0.7044; 0.5065 0.5254 0.9716; 0.4796 0.7520 0.2154; 0.7342 0.0213 0.2140; 0.7431 0.0250 0.7230; 0.7672 0.2486 0.9584; 0.7567 0.2471 0.4788; 0.7208 0.4961 0.7291; 0.7573 0.7544 0.9731; 0.7389 0.7379 0.4487", "P": "0.2274 0.4488 0.3068; 0.5225 0.7755 0.7206; 0.7804 0.4901 0.2179", "O": "0.1353 0.1467 0.0898; 0.1338 0.1484 0.3468; 0.1259 0.1400 0.5951; 0.1322 0.1501 0.8355; 0.1031 0.4223 0.2265; 0.1827 0.4114 0.4542; 0.0478 0.4323 0.6968; 0.1839 0.4196 0.9356; 0.1068 0.6565 0.0922; 0.0928 0.6446 0.3506; 0.1154 0.6531 0.5947; 0.1192 0.6571 0.8425; 0.0598 0.9342 0.2478; 0.1882 0.9134 0.5119; 0.0527 0.9168 0.7311; 0.2019 0.9185 0.9376; 0.3770 0.1142 0.0968; 0.3752 0.1067 0.3420; 0.3795 0.0811 0.5945; 0.3818 0.1106 0.8408; 0.3171 0.3387 0.2540; 0.4483 0.3215 0.4905; 0.2998 0.3231 0.6957; 0.4393 0.3390 0.0029; 0.3871 0.6050 0.1128; 0.3246 0.5643 0.3430; 0.3500 0.5957 0.5909; 0.3547 0.5941 0.8706; 0.2879 0.8229 0.2311; 0.4261 0.8300 0.4381; 0.3790 0.8082 0.7308; 0.4332 0.8481 0.0174; 0.6338 0.1685 0.0921; 0.6342 0.1698 0.3404; 0.6258 0.1442 0.5931; 0.6264 0.1561 0.8397; 0.6408 0.4517 0.2157; 0.6830 0.4315 0.5299; 0.5376 0.4340 0.7449; 0.6930 0.4358 0.9371; 0.6169 0.6752 0.0769; 0.5930 0.6562 0.3509; 0.5879 0.7007 0.5994; 0.5936 0.6886 0.8300; 0.5531 0.9471 0.2314; 0.6935 0.9291 0.4628; 0.5736 0.9210 0.7296; 0.6941 0.9422 0.9893; 0.8806 0.1076 0.0932; 0.8781 0.1098 0.3410; 0.8782 0.0994 0.5904; 0.8811 0.1082 0.8434; 0.8460 0.3518 0.2186; 0.9388 0.3288 0.4759; 0.8088 0.3209 0.7274; 0.9479 0.3323 0.9752; 0.8533 0.5774 0.1092; 0.8390 0.5693 0.3419; 0.8522 0.6179 0.5958; 0.8690 0.6046 0.8521; 0.7939 0.8237 0.2233; 0.9292 0.8212 0.4437; 0.8091 0.8394 0.7556; 0.9396 0.8251 0.0078"}}, "notes_on_the_results": {"doubts": ["r²SCAN+rVV10 found no saddle near the free path's top, which was only relaxed across PET-MAD's path, and wasn't relaxed in other functionals."]}, "run_times": ["tighter r²SCAN+rVV10 relaxations of the phases in our DFT code, 11 runs (96 atoms): 68 to 124 s each on 8 vCPUs (AMD EPYC 9755).", "one route's r²SCAN+rVV10 relaxations and elastic bands in our DFT code, with starts and steps from PET-MAD, 3 runs (96 atoms): 271 to 5,538 s each on 8 vCPUs (AMD EPYC 9755).", "a search for paths with PET-MAD, and its r²SCAN+rVV10 saddles in our DFT code, 2 runs (96 atoms): 1,295 to 1,617 s each on 16 vCPUs (Intel Xeon 6975P-C).", "r²SCAN+rVV10 single points in our DFT code, with a search for lower electronic states and Bader charges (96 atoms): 2,237 s on 8 vCPUs (AMD EPYC 9755).", "the phases, bands and saddle relaxed again in r²SCAN, in our DFT code, with steps from PET-MAD (96 atoms): 4,266 s on 8 vCPUs (AMD EPYC 9755).", "tighter r²SCAN relaxations of the phases in our DFT code (96 atoms): 480 s on 8 vCPUs (AMD EPYC 9755).", "r²SCAN single points in our DFT code, with a search for lower electronic states (96 atoms): 837 s on 8 vCPUs (AMD EPYC 9755).", "the phases, bands and saddle relaxed again in PBEsol, in our DFT code, with steps from PET-MAD (96 atoms): 3,276 s on 8 vCPUs (AMD EPYC 9755).", "tighter PBEsol relaxations of the phases in our DFT code (96 atoms): 254 s on 8 vCPUs (AMD EPYC 9755).", "PBEsol single points in our DFT code, with a search for lower electronic states (96 atoms): 158 s on 8 vCPUs (AMD EPYC 9755).", "the phases, bands and saddle relaxed again in LDA, in our DFT code, with steps from PET-MAD (96 atoms): 1,803 s on 8 vCPUs (AMD EPYC 9755).", "tighter LDA relaxations of the phases in our DFT code (96 atoms): 178 s on 8 vCPUs (AMD EPYC 9755).", "LDA single points in our DFT code, with a search for lower electronic states (96 atoms): 146 s on 8 vCPUs (AMD EPYC 9755).", "HSE06 single points in our DFT code, with a search for lower electronic states (96 atoms): 67 s on one H100.", "r²SCAN+rVV10 single points in our DFT code, with a search for lower electronic states and Berry phases (96 atoms): 1,414 s on 8 vCPUs (AMD EPYC 9755).", "r²SCAN single points in our DFT code, with a search for lower electronic states and Berry phases (96 atoms): 1,241 s on 8 vCPUs (AMD EPYC 9755).", "PBEsol single points in our DFT code, with a search for lower electronic states and Berry phases (96 atoms): 658 s on 8 vCPUs (AMD EPYC 9755).", "LDA single points in our DFT code, with a search for lower electronic states and Berry phases (96 atoms): 294 s on 8 vCPUs (AMD EPYC 9755).", "r²SCAN+rVV10 single points in our DFT code, with a search for lower electronic states (96 atoms): 327 s on 8 vCPUs (AMD EPYC 9755)."]}